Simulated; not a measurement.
{"formula": "Sc2RuPt", "space_group": "Fm-3m", "property": "Mössbauer parameters", "of": {"nucleus": "99Ru"}, "method": {"name": "r²SCAN", "program": "dft", "known_error": "In our tests its isomer shifts missed 11 measured ones by 0.06 mm/s on average, of a range of 1.9."}, "notes": ["The parameters are for atoms at rest. Velocities are for the γ ray of 89.4 keV.", "The isomer shift is against Ru metal, from the density at the nucleus by a straight line that is fitted to the measured shifts of 11 sites. Four of those are complex ions, which we calculated in salts of our own choice.", "The values leave out spin–orbit coupling."], "values": {"sites": {"Ru": {"isomer_shift_mm_per_s": -0.23, "quadrupole_coupling_mm_per_s": 0}}}, "structure": {"cell": {"a": 6.453}, "sites": [["Sc", "8c", 0.25, 0.25, 0.25], ["Ru", "4a", 0, 0, 0], ["Pt", "4b", 0.5, 0.5, 0.5]], "relaxed_in": "r²SCAN", "starting_structure": "a calculated one from the Materials Project"}, "ground_state": {"method": "r²SCAN", "program": "dft", "energy_above_hull_meV_per_atom": 16, "magnetic_order": "none"}, "notes_on_the_results": {"notes": ["By Löwdin's projections, Ru's d orbitals hold 7.64 electrons. These counts move charge from anions to cations, so they compare only between sites with like neighbours, and to about 0.03 electron.", "The remaining notes are on the crystal's structure and ground state.", "The crystal lies 16 meV per atom above another structure of this formula, one from Alexandria in space group P4/mmm."]}, "run_times": {"this_property": ["r²SCAN single point with electric field gradients, 2 runs (4 atoms): 12 s (18×18×18 k-mesh) and 24 s (25×25×25 k-mesh) on 4 vCPUs (AMD EPYC).", "r²SCAN single point (4 atoms, 15×15×15 k-mesh): 10 s on 4 vCPUs (AMD EPYC).", "Together these used 3.1 vCPU-minutes."]}}